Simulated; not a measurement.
{"formula": "In2AlN3", "space_group": "Cmc2_1", "property": "point defect", "of": {"defect": "Mg on In's site"}, "method": {"name": "r²SCAN supercell at one k-point, searched from several starting structures in PBEsol, relaxed in VASP, given its energies by single points in our DFT code, corrected for its size, and set against HSE06's band edges", "program": "VASP 6.6.1 for the supercells' structures, with our DFT code for their energies, our DFT code for the band edges and the permittivity, and pydefect 0.10.1 for the correction", "known_error": "Twenty-four acceptors' levels were 0.26 eV from measured ones on average, and mostly too deep, and localised holes were up to 0.8 eV too deep; formation energies were 0.5 eV off for Schottky and Frenkel pairs, nearly all in halides, and a like calculation of neutral oxygen vacancies was 0.8 eV off. All those tests but the oxygen vacancies' had VASP's energies for the supercells, and not our DFT code's. The cells weren't relaxed again in our DFT code, which would usually change the energies only slightly."}, "notes": ["Charges from +1 to −1 were calculated, in a supercell of 72 atoms whose images lie 10.2 Å apart. There, at one mean-value k-point, away from Γ, VASP relaxed ten defect structures with PBEsol, and then, with r²SCAN, the best at each charge that the defect held. A relaxation stops, often at its first step in the second functional, once it is predicted to gain under 4 meV more in the first or 8 meV in the second, and that gain is counted. One that runs out of steps may have up to 50 meV left. The size correction (after Kumagai and Oba) uses a static permittivity of 10.5 to 12.1 by axis.", "Only the nearest neighbours are listed, so longer bonds may be left out.", "The remaining notes are on the crystal's structure and ground state.", "The gap in r²SCAN is typically 20 to 30% too narrow, by our tests."], "caution": "Some of these results are doubtful; see the notes after them.", "values": {"host_band_gap_eV": 2.06, "stable_charges": null, "transition_levels": [{"charges": "0/-1", "above_valence_band_eV": null, "below_conduction_band_eV": null}], "formation_energy_with_fermi_level_at_valence_band_top_eV": {"0": 1.85, "-1": 2.29}, "formation_energy_with_fermi_level_in_mid_gap_eV": 1.26, "growth_for_these_energies": {"chemical_potentials_from_elements_at_0_K_eV": {"Mg": -1.4, "In": 0.0}, "in_equilibrium_with": ["the phases into which the crystal would decompose, in its place", "elemental In", "solid InN from the Materials Project", "solid Mg₃N₂ from the Materials Project"]}, "unpaired_electrons": {"0": 1, "-1": 0}}, "structure": {"cell": {"a": 10.206, "b": 5.874, "c": 5.442}, "sites": [["In", "8b", 0.1619, 0.1736, 0], ["Al", "4a", 0, 0.341, 0.4976], ["N", "4a", 0, 0.3681, 0.1487], ["N", "8b", 0.1512, 0.1817, 0.601]], "relaxed_in": "r²SCAN", "starting_structure": "a calculated one from the Alexandria database"}, "ground_state": {"method": "r²SCAN", "program": "our DFT code", "energy_above_hull_meV_per_atom": 12, "magnetic_order": "none"}, "notes_on_the_results": {"notes": ["Aligned by the mean electrostatic potential, HSE06's valence-band top lies 0.55 eV below r²SCAN's, and its conduction-band bottom 0.13 eV above r²SCAN's, whose gap is 1.38 eV with the supercell's settings. Unless it is said below, a deep level stays put while those edges move, so its depth changes by that edge's shift.", "The formation energies and levels are from single points in our DFT code with r²SCAN, at the same k-point, on the structures that VASP relaxed: the perfect cell's and the defect's at charges of +1 and −1, and also as the trapped hole distorts it. The elements' energies are our DFT code's too, as the chemical potentials are. The structures, the spins, the orbitals that decide which states count and the relaxation that follows a capture are VASP's. So are r²SCAN's own gap and band edges above.", "At the level (0/−1) the hole is localised on a single N (one with 1 Al, 2 In and 1 Mg neighbours), though it is at the point of spreading. Its energy is taken from the orbital that it empties, in the distorted cell with that orbital filled, since r²SCAN would spread it out, and moves with the valence-band top from r²SCAN to HSE06. In our tests holes that spread this far over their neighbours came out 0.2 to 0.3 eV too deep in a cell of the usual size. It isn't known whether the defect can turn positive, since no starting structure put a second hole into the first one's distortion.", "At a charge of −1, it has 4 N at 2.11 Å, where In had 4 N at 2.17 Å. At a charge of 0 the defect has the localised hole. 42% of its orbital is on one N, with 9% on another N nearby. The first N's bond to Al, of 1.88 Å, lengthens by 0.03 Å, its bond to Mg, of 2.10 Å, lengthens by 0.17 Å, and its 2 bonds to In, of 2.15 Å, lengthen by 0.03 Å.", "By these energies the crystal can't form from N₂ at 1000 K and 1 bar (−1.03 eV for N), so, of the growths that its competing phases allow, the one that needs the least of that gas is taken, whether or not it is the best. These energies put the crystal 12 meV per atom above its competing phases of other formulas, which is within the functional's error, so it is taken as level with them, which narrows the chemical potentials' range or fixes them.", "With two or more holes, this defect may have a lower structure than the search found, since the atoms around it can then bond or move in more ways than were tried. So the values that this is likeliest to change aren't given, and the others are for the structures that were found."]}, "run_times": {"this_property": ["Our DFT code, r²SCAN single point, 5 runs: from 8 s (12 atoms, 72 k-points) to 41 s (72 atoms, 1 k-point) on 4 vCPUs (Intel Xeon), summing to 2.4 min.", "Our DFT code, HSE06 single point with band energies (12 atoms, 90 k-points, bands at 1 k-point): 50 s on 16 vCPUs (AMD EPYC).", "Our DFT code, r²SCAN single point with band energies, 2 runs (12 atoms, 150 k-points): 12 s (bands at 4 k-points) and 22 s (bands at 16 k-points) on 4 vCPUs.", "Our DFT code, r²SCAN DFPT Γ-point phonons, permittivity and Born charges with their ground state (12 atoms, 144 k-points, 576-point k-mesh for the density and further k-points of its own for the field's response): 8.1 min on 4 vCPUs (Intel Xeon 6975P-C).", "pydefect, finite-size charge corrections, 13 runs: 2 to 4 s each on 4 vCPUs, summing to 28 s.", "Its runs, timed or not, include those on the perfect crystal, and any on an element, but not those behind its hull of competing phases."]}}